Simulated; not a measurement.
{"formula": "YPd2Si2", "space_group": "I4/mmm", "property": "relaxed structure and formation energy", "method": {"name": "r²SCAN", "program": "dft", "known_error": "On alloys and other crystals with few anions or none in our tests, it missed measured formation enthalpies by 0.05 eV per atom and volumes by 1.5% on average."}, "notes": ["A learned potential took the relaxation's first steps, and DFT finished it. No distortion of lower symmetry was looked for, except any that an order of spins or orbitals brings, so the crystal may be unstable against one.", "The hull is built from a list of measured and predicted phases of these elements, in the same method. Most of those were relaxed by a learned potential and then loosely by DFT, which in a few left the potential's cell as it was.", "In our tests the cohesive energies of 22 transition metals missed by 0.4 eV per atom on average, and a compound carries its elements' errors in proportion.", "The states at the Fermi level are averaged over about 0.1 eV."], "values": {"formation_energy_eV_per_atom": -0.977, "energy_above_hull_meV_per_atom": 0, "cohesive_energy_eV_per_atom": 5.31, "band_gap_eV": 0.0, "states_at_fermi_level_per_eV_per_atom": 0.42, "unenhanced_sommerfeld_coefficient_mJ_per_K2_per_mol_of_atoms": 1.0, "density_g_per_cm3": 7.0, "volume_Å3_per_atom": 16.97, "magnetic_order": "none", "dimensions_of_bonding": 3, "is_polar": false, "nearest_neighbours_Å": {"Si–Si": 2.33, "Pd–Si": 2.45, "Y–Si": 3.15}, "neighbours": {"Y": "8 Si at 3.15 Å and 8 Pd at 3.23 Å", "Pd": "4 Si at 2.45 Å, 4 Pd at 2.93 Å and 4 Y at 3.23 Å", "Si": "1 Si at 2.33 Å, 4 Pd at 2.45 Å and 4 Y at 3.15 Å"}, "lowest_mixture_of_other_formulas": [{"formula": "YPd3Si2", "space_group": "C2/m", "share_of_atoms": 0.6, "formation_energy_eV_per_atom": -0.917, "structure_is_from": "Alexandria"}, {"formula": "YPdSi2", "space_group": "Pnma", "share_of_atoms": 0.4, "formation_energy_eV_per_atom": -0.893, "structure_is_by_analogy": true}], "energy_above_that_mixture_meV_per_atom": -70}, "structure": {"cell": {"a": 4.137, "c": 9.916}, "sites": [["Y", "2a", 0, 0, 0], ["Pd", "4d", 0, 0.5, 0.25], ["Si", "4e", 0, 0, 0.3827]], "relaxed_in": "r²SCAN", "before_relaxation": {"source": "a calculated one from the Materials Project", "space_group": "I4/mmm", "cell": {"a": 4.138, "c": 9.923}, "sites": [["Y", "2a", 0, 0, 0], ["Pd", "4d", 0, 0.5, 0.25], ["Si", "4e", 0, 0, 0.3832]]}}, "measured": ["Measured at an unlisted temperature: a = 4.125 Å and c = 9.842 Å (Shelton et al., Solid State Communications 52, 797, 1984; COD 1539347). The relaxed volume is 1.3% larger. Only the cell is compared, since that entry's coordinates are uncertain.", "The measured superconducting critical temperature is 0.46 K (quoted by Ichibha et al., arXiv:2504.04297, 2025)."], "notes_on_the_results": {"notes": ["The formation energy is relative to hcp Y (ferromagnetic in r²SCAN, unlike the real metal; the moments lower it by about 40 meV per atom), fcc Pd (ferromagnetic in r²SCAN, unlike the real metal; the moments lower it by about 10 meV per atom) and diamond Si.", "Learned potentials relaxed some other structures of this formula and put them higher, and DFT didn't calculate them. The nearest is in space group P4/nmm, and is estimated to lie about 60 meV per atom higher.", "The relaxed crystal is itself among the listed phases, one from the Materials Project, and the Materials Project or the COD lists a sample in its space group.", "No lower state came from starting with parallel spins."]}, "run_times": {"relaxation_and_ground_state": ["r²SCAN single point, 5 runs (5 atoms): from 4 s (400 k-points, light settings) to 21 s (400 k-points, spin-polarised, light settings) on 4 vCPUs, summing to 45 s.", "r²SCAN relaxation (5 atoms, 512 k-points, 6 steps): 26 s on 4 vCPUs (Intel Xeon).", "r²SCAN single point with band energies (5 atoms, 512 k-points, bands at 284 k-points): 6 s on 4 vCPUs (AMD EPYC).", "Together these used 5.1 vCPU-minutes."]}}